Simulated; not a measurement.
{"formula": "Ti4Ru3Rh", "space_group": "Pmmm", "property": "relaxed structure and formation energy", "method": {"name": "r²SCAN", "program": "dft", "known_error": "On alloys and other crystals with few anions or none in our tests, it missed measured formation enthalpies by 0.05 eV per atom and volumes by 1.5% on average. Its competing phases and elements may have used any of our builds. Put on one zero, their energies agreed within 0.13 meV per atom in nine of ten, but about one magnetic run in fifty ended in another state."}, "notes": ["A learned potential took the relaxation's first steps, and DFT finished it. No distortion of lower symmetry was looked for, except any that an order of spins or orbitals brings, so the crystal may be unstable against one.", "The hull is built from a list of measured and predicted phases of these elements, in the same method. Most of those were relaxed by a learned potential and then loosely by DFT, which in a few left the potential's cell as it was.", "In our tests the cohesive energies of 22 transition metals missed by 0.4 eV per atom on average, and a compound carries its elements' errors in proportion.", "The states at the Fermi level are averaged over about 0.1 eV.", "A label such as Ti1 counts that element's sites, in the structure's order.", "The formation energy is relative to ω-Ti (lower in r²SCAN than its usual form), hcp Ru and fcc Rh.", "Our list of phases has no other structure of this formula, so none was compared."], "structure": {"cell": {"a": 3.089, "b": 4.33, "c": 8.652}, "sites": [["Ti", "1a", 0, 0, 0], ["Ti", "1c", 0, 0, 0.5], ["Ti", "2r", 0, 0.5, 0.2464], ["Ru", "1f", 0.5, 0.5, 0], ["Ru", "2s", 0.5, 0, 0.2519], ["Rh", "1h", 0.5, 0.5, 0.5]], "relaxed_in": "r²SCAN", "before_relaxation": {"source": "a calculated one from the Alexandria database", "space_group": "Pmmm", "cell": {"a": 3.099, "b": 4.357, "c": 8.707}, "sites": [["Ti", "1a", 0, 0, 0], ["Ti", "1c", 0, 0, 0.5], ["Ti", "2r", 0, 0.5, 0.2463], ["Ru", "1f", 0.5, 0.5, 0], ["Ru", "2s", 0.5, 0, 0.2515], ["Rh", "1h", 0.5, 0.5, 0.5]]}}, "values": {"formation_energy_eV_per_atom": -0.826, "energy_above_hull_meV_per_atom": 7, "cohesive_energy_eV_per_atom": 6.21, "band_gap_eV": 0.0, "states_at_fermi_level_per_eV_per_atom": 0.37, "unenhanced_sommerfeld_coefficient_mJ_per_K2_per_mol_of_atoms": 0.88, "density_g_per_cm3": 8.57, "volume_Å3_per_atom": 14.47, "magnetic_order": "none", "dimensions_of_bonding": 3, "is_polar": false, "nearest_neighbours_Å": {"Ti–Ru": 2.63, "Ti–Rh": 2.66}, "neighbours": {"Ti1": "8 Ru (4 at 2.66 and 4 at 2.67 Å) and 6 Ti (4 at 3.04 and 2 at 3.09 Å)", "Ti2": "4 Ru at 2.64 Å, 4 Rh at 2.66 Å and 6 Ti (4 at 3.08 and 2 at 3.09 Å)", "Ti3": "6 Ru (2 at 2.63 and 4 at 2.66 Å), 2 Rh at 2.68 Å and 6 Ti (2 at 3.04, 2 at 3.08 and 2 at 3.09 Å)", "Ru1": "8 Ti (4 at 2.63 and 4 at 2.66 Å) and 6 Ru (4 at 3.07 and 2 at 3.09 Å)", "Ru2": "8 Ti (2 at 2.64, 4 at 2.66 and 2 at 2.67 Å), 2 Rh at 3.05 Å and 4 Ru (2 at 3.07 and 2 at 3.09 Å)", "Rh": "8 Ti (4 at 2.66 and 4 at 2.68 Å), 4 Ru at 3.05 Å and 2 Rh at 3.09 Å"}, "lowest_mixture_of_other_formulas": [{"formula": "TiRu", "space_group": "Pm-3m", "share_of_atoms": 0.75, "formation_energy_eV_per_atom": -0.839, "structure_is_from": "the Materials Project"}, {"formula": "TiRh", "space_group": "Cmcm", "share_of_atoms": 0.25, "formation_energy_eV_per_atom": -0.814, "structure_is_by_analogy": true}], "energy_above_that_mixture_meV_per_atom": 7}, "notes_on_the_results": {"notes": ["No lower state came from starting with parallel or opposed spins."]}, "run_times": {"relaxation_and_ground_state": ["The learned potential PET-MAD, first guess at the structure, which DFT may not use (8 atoms): 16 s on 4 vCPUs (AMD EPYC).", "r²SCAN single point, 10 runs: from 8 s (8 atoms, 256 k-points, light settings) to 41 s (16 atoms, 128 k-points, spin-polarised, light settings) on 4 vCPUs (AMD EPYC), summing to 3.1 min.", "r²SCAN single point, 2 runs (16 atoms, 144 k-points, spin-polarised, light settings): 9 to 11 s each on 16 vCPUs (AMD EPYC).", "r²SCAN relaxation, 2 runs (8 atoms): 10 s (324 k-points, 5 steps) and 12 s (704 k-points, 4 steps) on 16 vCPUs (AMD EPYC).", "r²SCAN single point with band energies (8 atoms, 378 k-points, bands at 336 k-points): 10 s on 16 vCPUs (AMD EPYC).", "Together these used 27 vCPU-minutes."]}}